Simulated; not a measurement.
{"material": "WN on GaN(10-10)", "family": "contacts to nitride semiconductors", "design": {"semiconductor": "GaN", "face": "(10-10)", "contact": "WN"}, "name": "WN on GaN(10-10)", "semiconductor": "GaN", "semiconductor_face": "(10-10)", "contact": "WN", "contact_structure": "WC type", "contact_space_group": "P-6m2", "spin": "none, so any magnetic order is left out", "terminating_element": null, "segregated_element": null, "method": "Periodic cells of alternating semiconductor and contact, each with two interfaces and its own orientation of the contact, which takes the strain. The learned potential PET-MAD chose each cell's endings and arrangement. Our DFT code then relaxed all but the semiconductor's middle in r²SCAN (PAW, 480 eV). That build's own runs of the bulk crystals set its energies and levels against tables of the crystals' lattices, energies of formation and HSE06 band edges. Those tables and the comparison with measurements were made beforehand, with older builds of our DFT code. A barrier joins r²SCAN's Fermi level to the bulk's HSE06 band edges through the electrostatic potential in that middle, with spin–orbit coupling in the valence edge. It and the interface energy are means of the cell's two interfaces. The interface energy is against the bulk semiconductor and the strained contact, whose strain energy is the learned potential's, at the chemical potentials given, which are in the middle of any range that is left free, and against the pure element for any added atoms. That with no reservoir has each cell at the potentials that favour it least, of those that the two crystals allow. A relaxation has settled once its forces are under 0.12 eV/Å and the next step promises under 0.03 eV, or once they are under 0.35 eV/Å and two steps have gained under 0.03 eV.", "check_against_measurements": {"summary": "This method failed its comparison with measurements on such contacts. Against published electron barriers of 13 contacts on GaN and AlN, it was 1.16 eV off (root mean square), though studies of n-type and p-type layers differ by more than that among themselves. Within one study, the difference between two contacts was 1.00 eV off, which is worse than the 0.42 eV of predicting none. AlGaN₂, BN, most compounds and interface energies are unchecked. That comparison came before the search was made to favour stoichiometric faces, and a rerun of most of its cases was still worse than predicting none. The calculated gaps of GaN and AlN are 3.15 and 5.61 eV, against a measured 3.43 (Liu et al., MRS Proceedings) and 6.02 (Physical Review B 82, 075208, 2010). So these values are this method's, and aren't known to be a real contact's.", "properties": {}}, "notes": ["every interface is clean and at 0 K; the search lets the outer 3 to 4 Å of each crystal mix, which for a reactive metal can take up most or all of the contact, as that may be only 11 Å thick", "the search is short and can miss the lowest arrangement, and the barriers have no image lowering or band bending", "the k-mesh is shifted to leave out the zone's centre, so states at a band's very edge aren't sampled; a negative barrier means that the Fermi level lies in the band, and its size is rough", "VASP supplied the band edges' small steps from the k-mesh to the true extrema, and the spin–orbit shift"], "electron_barrier_eV": 0.7, "hole_barrier_eV": 2.46, "hse06_band_gap_eV": 3.15, "interface_energy_J_per_m2": null, "interface_energy_with_no_reservoir_J_per_m2": null, "values_are": "means over the cells", "cells_without_a_result": 0, "barrier_standard_error_eV": 0.14, "barrier_standard_error_is": "from the 0.27 eV by which such a contact's cells usually scatter", "chemical_potentials_against_the_elements_eV": {"Ga": -1.15, "N": -0.16, "W": -0.16}, "cells": [{"contact_face": "(10-10)", "contact_strains_percent": [5.9, -5.2], "area_angstrom2": 33.1, "formula": "Ga32N59W23", "electron_barrier_eV": 0.65, "hole_barrier_eV": 2.51, "interface_energy_J_per_m2": null, "rough_electron_barriers_at_the_semiconductors_upper_and_lower_faces_from_the_field_in_its_middle_eV": [0.9, 0.4], "k_mesh": [6, 6, 1], "largest_force_eV_per_angstrom": 0.189, "relaxation_settled": true, "thickest_mixed_layer_angstrom": 0.0, "contact_atoms": 47, "contact_atoms_over_3.6_angstrom_from_the_semiconductors": 32, "structure_from_the_learned_potential": {"lattice_angstrom": [[3.188, 5.194, 0.0], [-3.188, 5.194, 0.0], [-1.63, 1.291, 38.469]], "species": ["N", "N", "N", "N", "W", "W", "N", "N", "W", "W", "N", "N", "N", "N", "Ga", "Ga", "Ga", "Ga", "N", "N", "N", "N", "Ga", "Ga", "N", "N", "Ga", "Ga", "Ga", "N", "Ga", "N", "Ga", "N", "Ga", "N", "Ga", "N", "Ga", "N", "Ga", "N", "Ga", "N", "Ga", "N", "Ga", "N", "Ga", "N", "Ga", "N", "Ga", "N", "Ga", "N", "Ga", "N", "Ga", "N", "Ga", "Ga", "N", "N", "Ga", "Ga", "N", "N", "Ga", "N", "N", "Ga", "Ga", "Ga", "N", "N", "N", "N", "N", "W", "W", "W", "W", "N", "N", "N", "N", "W", "W", "W", "N", "N", "N", "N", "W", "W", "W", "W", "N", "N", "N", "N", "W", "W", "W", "W", "N", "N", "N", "N", "W", "W", "W", "W"], "cartesian_positions_angstrom": [[-0.048, 0.576, -14.999], [-0.709, 4.66, -14.858], [1.572, 3.236, -14.81], [0.686, 7.023, -14.822], [-0.084, 5.775, -13.187], [-0.015, 0.711, -13.042], [0.059, 9.066, -12.586], [-0.03, 3.914, -12.403], [1.576, 2.831, -12.301], [-1.588, 2.853, -12.101], [1.528, 6.084, -11.804], [-1.581, 6.087, -11.765], [1.604, 3.228, -10.209], [-1.592, 3.234, -10.13], [1.578, 5.185, -10.076], [-1.595, 5.228, -10.049], [0.03, 2.58, -9.207], [-0.022, 7.77, -9.208], [-0.014, 0.628, -9.176], [0.001, 5.82, -9.16], [-0.004, 8.422, -7.384], [0.005, 3.227, -7.382], [-0.006, 10.378, -7.325], [0.002, 5.183, -7.317], [-1.598, 5.827, -6.435], [1.594, 5.831, -6.43], [1.594, 7.786, -6.441], [-1.593, 7.783, -6.432], [1.595, 5.194, -4.582], [1.594, 3.237, -4.61], [-1.594, 5.193, -4.583], [-1.594, 3.237, -4.614], [-0.0, 2.599, -3.682], [-0.0, 0.642, -3.682], [-0.0, 7.792, -3.682], [-0.0, 5.836, -3.682], [-0.0, 0.002, -1.841], [-0.0, 8.433, -1.841], [-0.0, 5.196, -1.841], [-0.0, 3.239, -1.841], [1.594, 2.599, -0.92], [-1.594, 5.836, -0.92], [-1.594, 2.599, -0.92], [1.594, 5.836, -0.92], [-1.594, 5.196, 0.92], [-1.594, 3.239, 0.92], [1.594, 5.196, 0.92], [1.594, 3.239, 0.92], [-0.0, 7.792, 1.841], [-0.0, 5.836, 1.841], [-0.0, 2.599, 1.841], [-0.0, 0.642, 1.841], [-0.0, 5.196, 3.682], [-0.0, 3.239, 3.682], [-0.0, 0.002, 3.682], [-0.0, 8.433, 3.682], [-1.593, 2.599, 4.585], [1.592, 5.836, 4.608], [1.594, 2.599, 4.587], [-1.593, 5.836, 4.608], [1.593, 5.194, 6.439], [-1.592, 5.197, 6.44], [-1.595, 3.242, 6.427], [1.593, 3.238, 6.435], [0.004, 7.784, 7.321], [-0.005, 2.605, 7.333], [-0.001, 0.644, 7.367], [0.002, 5.831, 7.388], [0.001, 10.366, 9.186], [0.01, 8.414, 9.164], [-0.016, 3.264, 9.172], [0.006, 5.219, 9.242], [-1.601, 7.817, 10.033], [1.592, 7.794, 10.081], [-1.663, 5.856, 10.157], [1.669, 5.825, 10.178], [1.563, 3.481, 11.769], [-1.588, 3.519, 11.811], [0.053, 6.442, 11.981], [-1.611, 5.417, 12.175], [1.651, 5.388, 12.234], [-0.06, 2.978, 13.153], [-0.155, 8.025, 13.205], [0.072, 9.99, 13.524], [-1.849, 6.889, 13.639], [1.636, 7.095, 13.866], [0.102, 4.736, 13.82], [0.825, 5.957, 15.42], [0.031, 9.7, 15.547], [-1.61, 7.34, 15.545], [-0.462, 1.237, 16.268], [1.312, 4.102, 16.294], [-1.122, 5.433, 16.217], [0.329, 7.788, 16.378], [-0.405, 6.567, 17.885], [-1.933, 3.966, 17.897], [2.004, 5.255, 17.91], [0.349, 2.668, 17.884], [1.56, 7.182, 18.741], [0.017, 4.636, 18.669], [-2.369, 5.934, 18.665], [-0.894, 8.437, 18.759], [-1.746, 7.055, 20.334], [-0.157, 9.599, 20.458], [0.665, 5.704, 20.357], [-1.032, 3.13, 20.485], [0.176, 7.576, 21.14], [-1.258, 5.169, 21.185], [-0.457, 1.246, 21.194], [1.059, 3.797, 21.188], [0.32, 2.586, 22.838], [1.899, 5.099, 22.776], [-0.451, 6.447, 22.815], [-1.994, 3.911, 22.944]]}, "structure_relaxed_in_r2scan": {"lattice_angstrom": [[3.188, 5.194, 0.0], [-3.188, 5.194, 0.0], [-1.892, 0.585, 38.616]], "species": ["N", "N", "N", "N", "W", "W", "N", "N", "W", "W", "N", "N", "N", "N", "Ga", "Ga", "Ga", "Ga", "N", "N", "N", "N", "Ga", "Ga", "N", "N", "Ga", "Ga", "Ga", "N", "Ga", "N", "Ga", "N", "Ga", "N", "Ga", "N", "Ga", "N", "Ga", "N", "Ga", "N", "Ga", "N", "Ga", "N", "Ga", "N", "Ga", "N", "Ga", "N", "Ga", "N", "Ga", "N", "Ga", "N", "Ga", "Ga", "N", "N", "Ga", "Ga", "N", "N", "Ga", "N", "N", "Ga", "Ga", "Ga", "N", "N", "N", "N", "N", "W", "W", "W", "W", "N", "N", "N", "N", "W", "W", "W", "N", "N", "N", "N", "W", "W", "W", "W", "N", "N", "N", "N", "W", "W", "W", "W", "N", "N", "N", "N", "W", "W", "W", "W"], "cartesian_positions_angstrom": [[0.16, 0.916, -14.986], [-0.519, 5.042, -15.044], [1.753, 3.555, -14.944], [0.745, 7.213, -14.762], [-0.078, 5.941, -13.218], [0.039, 0.693, -12.991], [-0.062, 9.1, -12.377], [-0.011, 3.852, -12.794], [1.568, 2.791, -12.192], [-1.685, 2.842, -12.254], [1.512, 6.077, -11.849], [-1.541, 6.026, -11.724], [1.57, 3.232, -10.162], [-1.563, 3.25, -10.177], [1.577, 5.213, -10.101], [-1.579, 5.2, -10.02], [-0.006, 2.58, -9.218], [0.009, 7.801, -9.237], [-0.018, 0.626, -9.167], [0.016, 5.851, -9.146], [0.0, 8.433, -7.38], [-0.001, 3.236, -7.371], [-0.009, 10.385, -7.332], [0.006, 5.193, -7.326], [-1.596, 5.832, -6.43], [1.594, 5.836, -6.416], [1.593, 7.79, -6.445], [-1.593, 7.787, -6.449], [1.594, 5.191, -4.586], [1.594, 3.235, -4.608], [-1.595, 5.193, -4.591], [-1.595, 3.238, -4.606], [0.0, 2.599, -3.682], [0.0, 0.642, -3.682], [0.0, 7.792, -3.682], [0.0, 5.836, -3.682], [0.0, 0.002, -1.841], [0.0, 8.433, -1.841], [0.0, 5.196, -1.841], [0.0, 3.239, -1.841], [1.594, 2.599, -0.92], [-1.594, 5.836, -0.92], [-1.594, 2.599, -0.92], [1.594, 5.836, -0.92], [-1.594, 5.196, 0.92], [-1.594, 3.239, 0.92], [1.594, 5.196, 0.92], [1.594, 3.239, 0.92], [0.0, 7.792, 1.841], [0.0, 5.836, 1.841], [0.0, 2.599, 1.841], [0.0, 0.642, 1.841], [0.0, 5.196, 3.682], [0.0, 3.239, 3.682], [0.0, 0.002, 3.682], [0.0, 8.433, 3.682], [-1.594, 2.599, 4.596], [1.592, 5.838, 4.597], [1.594, 2.599, 4.598], [-1.592, 5.839, 4.597], [1.59, 5.194, 6.442], [-1.588, 5.196, 6.442], [-1.594, 3.24, 6.428], [1.597, 3.238, 6.434], [0.005, 7.78, 7.337], [-0.001, 2.602, 7.343], [0.0, 0.643, 7.336], [0.002, 5.828, 7.386], [0.0, 10.374, 9.179], [0.018, 8.419, 9.168], [-0.004, 3.277, 9.166], [0.004, 5.23, 9.271], [-1.598, 7.818, 10.048], [1.611, 7.785, 10.078], [-1.672, 5.869, 10.117], [1.673, 5.829, 10.148], [1.558, 3.417, 11.81], [-1.498, 3.487, 11.827], [0.031, 6.236, 12.006], [-1.774, 5.459, 12.187], [1.738, 5.321, 12.252], [-0.086, 2.953, 13.139], [0.034, 7.844, 13.216], [0.116, 9.89, 13.541], [-1.758, 6.856, 13.665], [1.74, 6.828, 13.824], [0.346, 4.465, 14.041], [1.037, 5.81, 15.536], [0.162, 9.545, 15.534], [-1.361, 7.204, 15.537], [-0.243, 1.111, 16.314], [1.527, 3.965, 16.425], [-0.849, 5.343, 16.322], [0.528, 7.666, 16.417], [-0.184, 6.484, 17.972], [-1.696, 3.939, 17.846], [2.257, 5.142, 18.028], [0.562, 2.584, 17.921], [1.806, 7.224, 18.668], [0.192, 4.484, 18.812], [-2.114, 5.894, 18.647], [-0.767, 8.268, 18.897], [-1.576, 6.906, 20.36], [-0.103, 9.414, 20.781], [0.859, 5.505, 20.555], [-0.812, 3.094, 20.37], [0.238, 7.31, 21.298], [-1.178, 5.027, 21.178], [-0.291, 1.237, 21.065], [1.08, 3.515, 21.31], [0.243, 2.258, 22.834], [1.991, 4.612, 23.328], [-0.489, 6.075, 22.88], [-2.127, 3.532, 23.98]]}}, {"contact_face": "(11-21)", "contact_strains_percent": [5.2, -1.2], "area_angstrom2": 33.1, "formula": "Ga30N51W18", "electron_barrier_eV": 0.63, "hole_barrier_eV": 2.52, "interface_energy_J_per_m2": null, "rough_electron_barriers_at_the_semiconductors_upper_and_lower_faces_from_the_field_in_its_middle_eV": [0.91, 0.36], "k_mesh": [6, 4, 1], "largest_force_eV_per_angstrom": 0.107, "relaxation_settled": true, "thickest_mixed_layer_angstrom": 0.2, "contact_atoms": 37, "contact_atoms_over_3.6_angstrom_from_the_semiconductors": 25, "structure_from_the_learned_potential": {"lattice_angstrom": [[0.0, 5.194, 0.0], [-6.377, 0.0, 0.0], [-0.564, -1.258, 34.805]], "species": ["W", "W", "N", "N", "W", "W", "N", "N", "W", "N", "N", "W", "N", "Ga", "N", "Ga", "N", "N", "Ga", "N", "Ga", "N", "Ga", "N", "Ga", "Ga", "N", "Ga", "N", "Ga", "N", "Ga", "N", "Ga", "N", "Ga", "N", "Ga", "N", "Ga", "N", "Ga", "N", "Ga", "N", "Ga", "N", "Ga", "N", "Ga", "N", "Ga", "N", "Ga", "N", "Ga", "N", "Ga", "Ga", "N", "N", "N", "Ga", "Ga", "N", "Ga", "N", "N", "Ga", "N", "Ga", "N", "Ga", "W", "N", "N", "W", "N", "N", "W", "W", "N", "N", "W", "W", "N", "N", "W", "W", "N", "N", "W", "W", "N", "N", "W", "W", "N", "N"], "cartesian_positions_angstrom": [[-1.002, 1.942, -14.596], [-4.183, 4.437, -14.508], [-2.973, 0.996, -14.03], [-6.138, 3.614, -13.959], [-1.605, 4.544, -13.386], [-4.826, 1.884, -13.321], [-3.405, 3.602, -12.801], [-0.508, 1.089, -12.782], [-2.204, 2.058, -12.052], [-4.093, 1.232, -11.628], [-1.659, 2.658, -10.371], [-4.658, 0.146, -10.115], [-4.775, 3.49, -9.942], [-0.03, 2.649, -9.304], [-6.158, 0.728, -9.212], [-3.2, 2.626, -9.184], [-3.31, 0.657, -9.016], [-0.038, 3.24, -7.434], [-6.37, 5.195, -7.382], [-3.171, 3.227, -7.356], [-3.182, 5.166, -7.238], [-1.567, 0.638, -6.438], [-4.806, 2.59, -6.464], [-4.801, 0.634, -6.411], [-1.583, 2.591, -6.435], [-4.79, -0.003, -4.576], [-4.788, 3.235, -4.624], [-1.585, -0.001, -4.583], [-1.593, 3.236, -4.61], [0.0, 2.599, -3.682], [0.0, 0.642, -3.682], [-3.188, 2.599, -3.682], [-3.188, 0.642, -3.682], [-3.188, 0.002, -1.841], [-3.188, 3.239, -1.841], [0.0, 0.002, -1.841], [0.0, 3.239, -1.841], [-4.783, 2.599, -0.92], [-4.783, 0.642, -0.92], [-1.594, 2.599, -0.92], [-1.594, 0.642, -0.92], [-1.594, 0.002, 0.92], [-1.594, 3.239, 0.92], [-4.783, 0.002, 0.92], [-4.783, 3.239, 0.92], [-3.188, 2.599, 1.841], [-3.188, 0.642, 1.841], [0.0, 2.599, 1.841], [0.0, 0.642, 1.841], [0.0, 0.002, 3.682], [0.0, 3.239, 3.682], [-3.188, 0.002, 3.682], [-3.188, 3.239, 3.682], [-1.602, 2.601, 4.604], [-1.607, 0.642, 4.607], [-4.774, 2.6, 4.593], [-4.772, 0.645, 4.586], [-4.737, 5.196, 6.402], [-1.637, 5.2, 6.44], [-4.756, 3.241, 6.442], [-1.623, 3.24, 6.465], [-6.361, 0.657, 7.214], [-6.371, 2.594, 7.305], [-3.199, 2.598, 7.424], [-3.209, 0.633, 7.456], [-6.291, 5.153, 8.952], [-6.347, 3.254, 9.121], [-3.224, 3.256, 9.342], [-3.223, 5.224, 9.372], [-1.443, 0.706, 9.913], [-1.559, 2.741, 10.151], [-4.939, 0.617, 10.183], [-4.838, 2.591, 10.193], [-0.314, 0.77, 11.546], [-5.489, 2.521, 12.092], [-1.95, 4.999, 12.241], [-0.937, 3.344, 12.719], [-6.023, 4.961, 13.349], [-2.743, 2.462, 13.458], [-4.706, 3.172, 13.857], [-1.584, 0.675, 13.964], [-0.212, 2.336, 14.588], [-3.398, 4.956, 14.656], [-2.19, 3.265, 15.239], [-5.33, 0.615, 15.135], [-0.904, 4.955, 15.83], [-4.099, 2.327, 15.815], [-2.841, 0.622, 16.485], [-5.985, 3.214, 16.41], [-1.553, 2.353, 17.083], [-4.746, 4.925, 17.073], [-3.487, 3.207, 17.752], [-0.257, 0.635, 17.666], [-2.179, 4.947, 18.342], [-5.397, 2.344, 18.332], [-4.136, 0.592, 18.967], [-0.909, 3.204, 18.978], [-2.816, 2.324, 19.566], [-6.034, 4.926, 19.593]]}, "structure_relaxed_in_r2scan": {"lattice_angstrom": [[0.0, 5.194, 0.0], [-6.377, 0.0, 0.0], [-0.639, -1.298, 34.839]], "species": ["W", "W", "N", "N", "W", "W", "N", "N", "W", "N", "N", "W", "N", "Ga", "N", "Ga", "N", "N", "Ga", "N", "Ga", "N", "Ga", "N", "Ga", "Ga", "N", "Ga", "N", "Ga", "N", "Ga", "N", "Ga", "N", "Ga", "N", "Ga", "N", "Ga", "N", "Ga", "N", "Ga", "N", "Ga", "N", "Ga", "N", "Ga", "N", "Ga", "N", "Ga", "N", "Ga", "N", "Ga", "Ga", "N", "N", "N", "Ga", "Ga", "N", "Ga", "N", "N", "Ga", "N", "Ga", "N", "Ga", "W", "N", "N", "W", "N", "N", "W", "W", "N", "N", "W", "W", "N", "N", "W", "W", "N", "N", "W", "W", "N", "N", "W", "W", "N", "N"], "cartesian_positions_angstrom": [[-0.953, 1.935, -14.594], [-4.126, 4.446, -14.532], [-2.915, 1.012, -14.02], [-6.071, 3.643, -13.967], [-1.556, 4.529, -13.403], [-4.762, 1.914, -13.31], [-3.394, 3.566, -12.827], [-0.485, 1.115, -12.765], [-2.142, 2.093, -12.059], [-4.036, 1.216, -11.633], [-1.664, 2.671, -10.328], [-4.661, 0.146, -10.125], [-4.774, 3.493, -9.934], [-0.043, 2.652, -9.3], [-6.158, 0.732, -9.203], [-3.199, 2.621, -9.184], [-3.308, 0.645, -9.019], [-0.039, 3.248, -7.42], [-6.369, 5.201, -7.393], [-3.179, 3.231, -7.344], [-3.187, 5.169, -7.248], [-1.568, 0.642, -6.437], [-4.811, 2.592, -6.467], [-4.804, 0.64, -6.405], [-1.587, 2.594, -6.44], [-4.791, -0.002, -4.582], [-4.788, 3.236, -4.62], [-1.585, 0.0, -4.59], [-1.593, 3.238, -4.604], [0.0, 2.599, -3.682], [0.0, 0.642, -3.682], [-3.188, 2.599, -3.682], [-3.188, 0.642, -3.682], [-3.188, 0.002, -1.841], [-3.188, 3.239, -1.841], [0.0, 0.002, -1.841], [0.0, 3.239, -1.841], [-4.783, 2.599, -0.92], [-4.783, 0.642, -0.92], [-1.594, 2.599, -0.92], [-1.594, 0.642, -0.92], [-1.594, 0.002, 0.92], [-1.594, 3.239, 0.92], [-4.783, 0.002, 0.92], [-4.783, 3.239, 0.92], [-3.188, 2.599, 1.841], [-3.188, 0.642, 1.841], [0.0, 2.599, 1.841], [0.0, 0.642, 1.841], [0.0, 0.002, 3.682], [0.0, 3.239, 3.682], [-3.188, 0.002, 3.682], [-3.188, 3.239, 3.682], [-1.603, 2.602, 4.611], [-1.606, 0.644, 4.599], [-4.774, 2.6, 4.599], [-4.771, 0.647, 4.577], [-4.736, 5.198, 6.406], [-1.634, 5.204, 6.445], [-4.754, 3.246, 6.434], [-1.62, 3.245, 6.46], [-6.358, 0.661, 7.208], [-6.369, 2.596, 7.312], [-3.197, 2.607, 7.429], [-3.207, 0.645, 7.441], [-6.297, 5.158, 8.964], [-6.339, 3.254, 9.114], [-3.222, 3.275, 9.324], [-3.223, 5.25, 9.371], [-1.445, 0.726, 9.903], [-1.557, 2.776, 10.181], [-4.94, 0.639, 10.172], [-4.836, 2.604, 10.202], [-0.334, 0.773, 11.574], [-5.498, 2.548, 12.097], [-1.973, 5.039, 12.26], [-0.956, 3.359, 12.722], [-6.101, 5.016, 13.361], [-2.748, 2.449, 13.464], [-4.721, 3.131, 13.897], [-1.605, 0.652, 13.988], [-0.246, 2.33, 14.612], [-3.416, 4.954, 14.675], [-2.198, 3.236, 15.242], [-5.344, 0.566, 15.142], [-0.934, 4.942, 15.861], [-4.13, 2.292, 15.843], [-2.849, 0.555, 16.517], [-5.995, 3.168, 16.442], [-1.572, 2.322, 17.109], [-4.764, 4.91, 17.094], [-3.498, 3.185, 17.764], [-0.276, 0.602, 17.705], [-2.179, 4.914, 18.369], [-5.417, 2.315, 18.357], [-4.166, 0.544, 18.985], [-0.931, 3.172, 19.004], [-2.826, 2.3, 19.585], [-6.013, 4.895, 19.646]]}}, {"contact_face": "(11-21)", "contact_strains_percent": [5.2, -1.2], "area_angstrom2": 33.1, "formula": "Ga30N51W18", "electron_barrier_eV": 0.69, "hole_barrier_eV": 2.46, "interface_energy_J_per_m2": null, "rough_electron_barriers_at_the_semiconductors_upper_and_lower_faces_from_the_field_in_its_middle_eV": [0.61, 0.78], "k_mesh": [6, 4, 1], "largest_force_eV_per_angstrom": 0.096, "relaxation_settled": true, "thickest_mixed_layer_angstrom": 0.6, "contact_atoms": 36, "contact_atoms_over_3.6_angstrom_from_the_semiconductors": 21, "structure_from_the_learned_potential": {"lattice_angstrom": [[0.0, 5.194, 0.0], [-6.377, 0.0, 0.0], [2.875, -2.12, 33.852]], "species": ["W", "W", "N", "N", "W", "N", "N", "N", "W", "W", "N", "N", "Ga", "N", "Ga", "N", "Ga", "Ga", "N", "N", "Ga", "N", "Ga", "N", "N", "Ga", "Ga", "Ga", "N", "Ga", "N", "Ga", "N", "Ga", "N", "Ga", "N", "Ga", "N", "Ga", "N", "Ga", "N", "Ga", "N", "Ga", "N", "Ga", "N", "Ga", "N", "Ga", "N", "Ga", "N", "Ga", "N", "Ga", "N", "Ga", "Ga", "N", "N", "N", "Ga", "N", "Ga", "N", "Ga", "Ga", "N", "N", "W", "W", "N", "N", "W", "N", "N", "W", "W", "N", "N", "W", "W", "N", "N", "W", "W", "N", "N", "W", "W", "N", "N", "W", "W", "N", "N"], "cartesian_positions_angstrom": [[-6.274, 0.243, -14.663], [-3.161, 2.78, -14.611], [-1.307, 3.59, -14.134], [-4.307, 1.036, -13.997], [-2.411, 0.101, -13.397], [-0.593, 0.857, -12.962], [-3.29, 3.606, -12.65], [-6.063, 3.175, -12.275], [-1.498, 2.588, -12.238], [-4.572, 2.27, -12.066], [-2.644, 0.998, -11.605], [-1.588, 3.26, -10.247], [-4.77, 5.249, -10.17], [-4.663, 3.216, -10.153], [-1.729, 5.228, -10.099], [-0.063, 0.646, -9.278], [-6.342, 2.627, -9.283], [-3.139, 2.585, -9.159], [-3.244, 0.628, -9.058], [-6.372, 3.234, -7.422], [-0.015, 5.197, -7.387], [-3.167, 3.233, -7.333], [-3.204, 5.181, -7.275], [-1.583, 0.637, -6.427], [-4.819, 0.638, -6.428], [-4.786, 2.594, -6.45], [-1.571, 2.592, -6.438], [-4.792, -0.001, -4.588], [-4.785, 3.237, -4.612], [-1.588, -0.001, -4.587], [-1.589, 3.237, -4.604], [0.0, 2.599, -3.682], [0.0, 0.642, -3.682], [-3.188, 2.599, -3.682], [-3.188, 0.642, -3.682], [-3.188, 0.002, -1.841], [-3.188, 3.239, -1.841], [0.0, 0.002, -1.841], [0.0, 3.239, -1.841], [-4.783, 2.599, -0.92], [-4.783, 0.642, -0.92], [-1.594, 2.599, -0.92], [-1.594, 0.642, -0.92], [-1.594, 0.002, 0.92], [-1.594, 3.239, 0.92], [-4.783, 0.002, 0.92], [-4.783, 3.239, 0.92], [-3.188, 2.599, 1.841], [-3.188, 0.642, 1.841], [0.0, 2.599, 1.841], [0.0, 0.642, 1.841], [0.0, 0.002, 3.682], [0.0, 3.239, 3.682], [-3.188, 0.002, 3.682], [-3.188, 3.239, 3.682], [-1.58, 2.598, 4.59], [-1.584, 0.639, 4.629], [-4.796, 2.601, 4.586], [-4.791, 0.649, 4.583], [-4.808, 5.191, 6.389], [-1.561, 5.191, 6.467], [-1.561, 3.231, 6.449], [-4.82, 3.243, 6.449], [-3.223, 0.618, 7.264], [-3.195, 2.554, 7.235], [-6.31, 0.667, 7.445], [-0.003, 2.634, 7.447], [-3.15, 3.174, 9.03], [-3.336, 5.167, 9.071], [-6.287, 0.107, 9.327], [-0.129, 3.362, 9.4], [-1.691, 0.85, 9.576], [-1.748, 2.467, 10.345], [-4.624, 3.029, 10.533], [-5.831, 1.367, 11.093], [-2.877, 4.048, 11.275], [-4.024, 0.536, 11.649], [-2.167, 1.524, 12.305], [-5.266, 4.081, 12.304], [-0.176, 0.705, 12.93], [-3.378, 3.262, 13.005], [-4.716, 1.595, 13.603], [-1.54, 4.193, 13.65], [-2.749, 0.68, 14.177], [-5.988, 3.308, 14.145], [-4.04, 4.205, 14.84], [-0.836, 1.609, 14.796], [-2.128, 3.328, 15.473], [-5.317, 0.751, 15.448], [-3.384, 1.601, 16.056], [-0.246, 4.194, 16.095], [-1.492, 0.73, 16.722], [-4.697, 3.326, 16.682], [-2.792, 4.217, 17.346], [-5.975, 1.6, 17.311], [-0.868, 3.286, 17.982], [-4.035, 0.714, 17.953], [-2.091, 1.614, 18.56], [-5.323, 4.181, 18.527]]}, "structure_relaxed_in_r2scan": {"lattice_angstrom": [[0.0, 5.194, 0.0], [-6.377, 0.0, 0.0], [2.798, -2.031, 34.131]], "species": ["W", "W", "N", "N", "W", "N", "N", "N", "W", "W", "N", "N", "Ga", "N", "Ga", "N", "Ga", "Ga", "N", "N", "Ga", "N", "Ga", "N", "N", "Ga", "Ga", "Ga", "N", "Ga", "N", "Ga", "N", "Ga", "N", "Ga", "N", "Ga", "N", "Ga", "N", "Ga", "N", "Ga", "N", "Ga", "N", "Ga", "N", "Ga", "N", "Ga", "N", "Ga", "N", "Ga", "N", "Ga", "N", "Ga", "Ga", "N", "N", "N", "Ga", "N", "Ga", "N", "Ga", "Ga", "N", "N", "W", "W", "N", "N", "W", "N", "N", "W", "W", "N", "N", "W", "W", "N", "N", "W", "W", "N", "N", "W", "W", "N", "N", "W", "W", "N", "N"], "cartesian_positions_angstrom": [[-6.134, 0.192, -14.904], [-3.029, 2.586, -14.911], [-1.212, 3.367, -14.324], [-4.136, 0.834, -14.375], [-2.31, -0.091, -13.671], [-0.518, 0.771, -13.255], [-3.263, 3.378, -12.999], [-5.98, 2.87, -12.209], [-1.469, 2.416, -12.513], [-4.392, 2.463, -11.645], [-2.576, 0.907, -11.808], [-1.623, 3.278, -10.29], [-4.836, 5.427, -10.198], [-4.656, 3.366, -9.974], [-1.768, 5.238, -10.201], [-0.134, 0.686, -9.254], [-6.438, 2.663, -9.284], [-3.055, 2.636, -9.088], [-3.236, 0.691, -9.088], [-6.393, 3.261, -7.408], [-0.045, 5.225, -7.406], [-3.165, 3.272, -7.289], [-3.212, 5.222, -7.304], [-1.6, 0.661, -6.412], [-4.833, 0.658, -6.439], [-4.803, 2.612, -6.457], [-1.572, 2.61, -6.411], [-4.793, 0.007, -4.604], [-4.787, 3.243, -4.608], [-1.591, 0.006, -4.591], [-1.587, 3.248, -4.582], [0.0, 2.599, -3.682], [0.0, 0.642, -3.682], [-3.188, 2.599, -3.682], [-3.188, 0.642, -3.682], [-3.188, 0.002, -1.841], [-3.188, 3.239, -1.841], [0.0, 0.002, -1.841], [0.0, 3.239, -1.841], [-4.783, 2.599, -0.92], [-4.783, 0.642, -0.92], [-1.594, 2.599, -0.92], [-1.594, 0.642, -0.92], [-1.594, 0.002, 0.92], [-1.594, 3.239, 0.92], [-4.783, 0.002, 0.92], [-4.783, 3.239, 0.92], [-3.188, 2.599, 1.841], [-3.188, 0.642, 1.841], [0.0, 2.599, 1.841], [0.0, 0.642, 1.841], [0.0, 0.002, 3.682], [0.0, 3.239, 3.682], [-3.188, 0.002, 3.682], [-3.188, 3.239, 3.682], [-1.58, 2.601, 4.603], [-1.583, 0.643, 4.615], [-4.798, 2.603, 4.597], [-4.793, 0.652, 4.571], [-4.822, 5.206, 6.395], [-1.564, 5.206, 6.472], [-1.564, 3.251, 6.441], [-4.827, 3.257, 6.441], [-3.228, 0.637, 7.233], [-3.2, 2.573, 7.248], [-6.327, 0.689, 7.428], [-0.009, 2.654, 7.465], [-3.142, 3.201, 9.025], [-3.346, 5.2, 9.058], [-6.334, 0.14, 9.348], [-0.103, 3.388, 9.383], [-1.73, 0.89, 9.564], [-1.727, 2.491, 10.369], [-4.569, 2.98, 10.546], [-5.811, 1.284, 11.022], [-2.837, 3.999, 11.291], [-4.018, 0.45, 11.599], [-2.171, 1.459, 12.299], [-5.302, 4.003, 12.274], [-0.146, 0.627, 12.946], [-3.382, 3.221, 13.012], [-4.685, 1.508, 13.606], [-1.554, 4.123, 13.646], [-2.741, 0.656, 14.141], [-5.987, 3.274, 14.12], [-4.05, 4.162, 14.854], [-0.809, 1.598, 14.792], [-2.132, 3.304, 15.481], [-5.29, 0.704, 15.451], [-3.344, 1.544, 16.066], [-0.219, 4.143, 16.079], [-1.457, 0.702, 16.676], [-4.667, 3.296, 16.69], [-2.77, 4.17, 17.355], [-5.918, 1.513, 17.319], [-0.805, 3.213, 17.964], [-3.967, 0.699, 18.038], [-2.022, 1.489, 18.538], [-5.296, 4.068, 18.54]]}}, {"contact_face": "(10-11)", "contact_strains_percent": [4.7, -2.7], "area_angstrom2": 66.2, "formula": "Ga64N106W37", "electron_barrier_eV": 0.81, "hole_barrier_eV": 2.35, "interface_energy_J_per_m2": null, "rough_electron_barriers_at_the_semiconductors_upper_and_lower_faces_from_the_field_in_its_middle_eV": [0.51, 1.11], "k_mesh": [4, 4, 1], "largest_force_eV_per_angstrom": 0.097, "relaxation_settled": true, "thickest_mixed_layer_angstrom": 0.0, "contact_atoms": 79, "contact_atoms_over_3.6_angstrom_from_the_semiconductors": 57, "structure_from_the_learned_potential": {"lattice_angstrom": [[6.377, 5.194, 0.0], [-6.377, 5.194, 0.0], [-2.039, -1.88, 35.253]], "species": ["N", "N", "N", "N", "N", "N", "W", "W", "W", "W", "W", "W", "N", "N", "N", "N", "N", "N", "W", "W", "W", "Ga", "Ga", "N", "N", "Ga", "N", "N", "Ga", "N", "Ga", "Ga", "N", "N", "N", "Ga", "Ga", "Ga", "N", "Ga", "N", "Ga", "Ga", "N", "N", "N", "N", "N", "N", "Ga", "Ga", "Ga", "Ga", "Ga", "N", "Ga", "N", "Ga", "N", "Ga", "N", "Ga", "N", "Ga", "N", "Ga", "N", "Ga", "N", "Ga", "N", "Ga", "N", "Ga", "N", "Ga", "N", "Ga", "N", "Ga", "N", "Ga", "N", "Ga", "N", "Ga", "N", "Ga", "N", "Ga", "N", "Ga", "N", "Ga", "N", "Ga", "N", "Ga", "N", "Ga", "N", "Ga", "N", "Ga", "N", "Ga", "N", "Ga", "N", "Ga", "N", "Ga", "N", "Ga", "N", "Ga", "N", "Ga", "Ga", "Ga", "N", "N", "N", "Ga", "N", "N", "Ga", "N", "Ga", "Ga", "N", "N", "Ga", "Ga", "Ga", "N", "N", "N", "Ga", "Ga", "N", "N", "Ga", "Ga", "N", "N", "N", "Ga", "Ga", "W", "N", "N", "N", "N", "N", "N", "W", "W", "W", "N", "N", "N", "N", "N", "N", "W", "W", "W", "W", "W", "W", "N", "N", "N", "N", "N", "N", "W", "W", "W", "W", "W", "W", "N", "N", "N", "N", "N", "N", "W", "W", "W", "W", "W", "W", "N", "N", "N", "N", "N", "N", "W", "W", "W", "W", "W", "W"], "cartesian_positions_angstrom": [[-3.538, 6.779, -14.09], [1.081, 6.777, -14.112], [-0.272, 4.213, -14.066], [4.03, 4.144, -14.108], [-4.463, 4.157, -14.117], [-1.313, 1.555, -14.092], [-0.13, 8.467, -13.775], [0.776, 0.795, -13.757], [-2.333, 3.456, -13.735], [-1.611, 6.056, -13.699], [3.003, 5.986, -13.673], [1.742, 3.389, -13.564], [-1.277, 7.454, -12.442], [0.614, 2.284, -12.34], [3.189, 7.5, -12.303], [-0.055, 9.922, -12.314], [-2.528, 4.891, -12.215], [2.332, 4.728, -12.093], [4.26, 4.032, -11.959], [-1.263, 1.754, -11.901], [-4.498, 4.038, -11.874], [-1.679, 5.008, -10.343], [-4.724, 6.044, -10.248], [-1.535, 2.997, -10.226], [1.547, 8.414, -10.233], [1.639, 4.904, -10.203], [-1.659, 8.633, -10.046], [1.644, 2.983, -9.868], [4.764, 5.359, -9.796], [-0.025, 5.726, -9.486], [-0.046, 7.744, -9.357], [3.122, 7.752, -9.251], [-3.039, 5.867, -9.224], [3.035, 5.819, -9.122], [0.042, 0.702, -9.085], [-0.022, 2.636, -9.042], [-3.077, 7.815, -9.036], [-0.016, 5.225, -7.428], [0.0, 8.367, -7.45], [-3.174, 5.187, -7.4], [-3.191, 3.231, -7.422], [0.04, 10.332, -7.325], [3.152, 5.195, -7.279], [-0.029, 3.289, -7.268], [3.217, 3.253, -7.238], [-1.588, 5.834, -6.468], [4.792, 5.828, -6.441], [-4.757, 5.822, -6.442], [1.55, 5.843, -6.442], [1.589, 7.791, -6.469], [-1.62, 2.596, -6.419], [1.589, 2.594, -6.406], [-1.557, 7.783, -6.406], [1.582, 5.198, -4.592], [1.592, 3.242, -4.586], [-1.591, 5.196, -4.608], [-1.606, 3.24, -4.597], [4.785, 5.195, -4.588], [-1.581, 8.434, -4.588], [-4.775, 5.19, -4.592], [1.593, 8.428, -4.627], [0.0, 2.599, -3.682], [0.0, 0.642, -3.682], [-3.188, 2.599, -3.682], [3.188, 5.836, -3.682], [3.188, 2.599, -3.682], [-3.188, 5.836, -3.682], [0.0, 7.792, -3.682], [0.0, 5.836, -3.682], [3.188, 5.196, -1.841], [3.188, 3.239, -1.841], [0.0, 5.196, -1.841], [0.0, 3.239, -1.841], [0.0, 0.002, -1.841], [0.0, 8.433, -1.841], [-3.188, 5.196, -1.841], [-3.188, 3.239, -1.841], [1.594, 2.599, -0.92], [-4.783, 5.836, -0.92], [-1.594, 2.599, -0.92], [4.783, 5.836, -0.92], [-1.594, 7.792, -0.92], [-1.594, 5.836, -0.92], [1.594, 7.792, -0.92], [1.594, 5.836, -0.92], [4.783, 5.196, 0.92], [-1.594, 8.433, 0.92], [1.594, 5.196, 0.92], [1.594, 3.239, 0.92], [-4.783, 5.196, 0.92], [1.594, 8.433, 0.92], [-1.594, 5.196, 0.92], [-1.594, 3.239, 0.92], [3.188, 2.599, 1.841], [-3.188, 5.836, 1.841], [0.0, 2.599, 1.841], [0.0, 0.642, 1.841], [0.0, 7.792, 1.841], [0.0, 5.836, 1.841], [-3.188, 2.599, 1.841], [3.188, 5.836, 1.841], [0.0, 0.002, 3.682], [0.0, 8.433, 3.682], [3.188, 5.196, 3.682], [3.188, 3.239, 3.682], [-3.188, 5.196, 3.682], [-3.188, 3.239, 3.682], [0.0, 5.196, 3.682], [0.0, 3.239, 3.682], [-1.596, 7.801, 4.587], [-1.587, 5.843, 4.584], [1.585, 2.605, 4.592], [-4.797, 5.843, 4.581], [1.594, 7.786, 4.579], [1.6, 5.834, 4.609], [-1.584, 2.593, 4.6], [4.789, 5.83, 4.642], [-4.828, 5.195, 6.384], [-1.566, 5.192, 6.389], [1.613, 5.19, 6.432], [1.548, 3.244, 6.444], [-1.602, 8.439, 6.446], [1.596, 8.427, 6.437], [4.808, 5.199, 6.489], [-1.569, 3.232, 6.474], [-3.208, 5.864, 7.196], [3.204, 7.745, 7.296], [0.017, 5.834, 7.344], [-0.012, 7.798, 7.318], [3.146, 2.633, 7.325], [3.2, 5.818, 7.41], [0.039, 0.629, 7.473], [0.009, 2.581, 7.443], [-3.273, 5.121, 8.895], [0.022, 5.114, 9.136], [3.082, 3.286, 9.148], [-3.223, 3.199, 9.165], [-0.02, 8.487, 9.205], [3.214, 5.21, 9.281], [-6.257, 5.264, 9.379], [-0.003, 3.196, 9.369], [-1.668, 5.781, 9.784], [1.548, 7.712, 9.882], [-1.682, 7.855, 9.99], [1.515, 5.833, 10.118], [4.843, 5.926, 10.224], [-4.456, 5.809, 10.27], [-1.669, 2.743, 10.276], [1.608, 2.606, 10.423], [-2.614, 5.621, 11.442], [-2.203, 3.834, 11.946], [2.012, 3.816, 12.017], [-0.842, 6.464, 12.092], [-0.539, 9.196, 12.133], [2.971, 6.5, 12.175], [0.345, 1.516, 12.173], [1.228, 5.68, 12.193], [5.04, 5.78, 12.269], [-2.244, 8.127, 12.455], [3.932, 4.595, 13.908], [-0.208, 4.507, 13.91], [0.879, 7.162, 13.944], [-4.528, 4.621, 13.912], [-3.614, 7.219, 13.921], [-1.513, 1.958, 13.944], [0.871, 1.229, 14.001], [-2.274, 3.858, 13.971], [1.847, 3.831, 14.092], [-1.097, 6.381, 14.092], [-0.105, 9.04, 14.107], [2.927, 6.46, 14.172], [6.188, 5.303, 15.66], [-1.233, 7.896, 15.648], [2.987, 7.932, 15.687], [-2.298, 5.31, 15.609], [1.877, 5.283, 15.71], [0.82, 2.681, 15.651], [0.878, 7.148, 16.016], [-0.22, 4.528, 15.984], [4.067, 4.538, 15.971], [-1.267, 1.956, 15.982], [-3.363, 7.142, 15.96], [-4.411, 4.572, 15.975], [0.888, 8.636, 17.507], [-0.204, 6.02, 17.511], [4.066, 6.026, 17.515], [-1.249, 3.424, 17.544], [3.011, 3.41, 17.503], [-4.423, 6.033, 17.513], [1.975, 5.257, 17.822], [0.842, 2.673, 17.807], [-1.271, 7.866, 17.794], [6.171, 5.286, 17.804], [-2.329, 5.275, 17.812], [3.003, 7.892, 17.828], [1.954, 6.767, 19.347], [0.923, 4.128, 19.355], [-1.269, 9.348, 19.339], [-0.227, 1.563, 19.398], [-2.251, 6.715, 19.339], [-3.363, 4.166, 19.364], [3.034, 3.367, 19.652], [-4.53, 5.981, 19.667], [-0.093, 5.987, 19.629], [0.848, 8.631, 19.633], [-1.255, 3.412, 19.734], [4.063, 6.031, 19.669]]}, "structure_relaxed_in_r2scan": {"lattice_angstrom": [[6.377, 5.194, 0.0], [-6.377, 5.194, 0.0], [-2.049, -1.997, 35.247]], "species": ["N", "N", "N", "N", "N", "N", "W", "W", "W", "W", "W", "W", "N", "N", "N", "N", "N", "N", "W", "W", "W", "Ga", "Ga", "N", "N", "Ga", "N", "N", "Ga", "N", "Ga", "Ga", "N", "N", "N", "Ga", "Ga", "Ga", "N", "Ga", "N", "Ga", "Ga", "N", "N", "N", "N", "N", "N", "Ga", "Ga", "Ga", "Ga", "Ga", "N", "Ga", "N", "Ga", "N", "Ga", "N", "Ga", "N", "Ga", "N", "Ga", "N", "Ga", "N", "Ga", "N", "Ga", "N", "Ga", "N", "Ga", "N", "Ga", "N", "Ga", "N", "Ga", "N", "Ga", "N", "Ga", "N", "Ga", "N", "Ga", "N", "Ga", "N", "Ga", "N", "Ga", "N", "Ga", "N", "Ga", "N", "Ga", "N", "Ga", "N", "Ga", "N", "Ga", "N", "Ga", "N", "Ga", "N", "Ga", "N", "Ga", "N", "Ga", "Ga", "Ga", "N", "N", "N", "Ga", "N", "N", "Ga", "N", "Ga", "Ga", "N", "N", "Ga", "Ga", "Ga", "N", "N", "N", "Ga", "Ga", "N", "N", "Ga", "Ga", "N", "N", "N", "Ga", "Ga", "W", "N", "N", "N", "N", "N", "N", "W", "W", "W", "N", "N", "N", "N", "N", "N", "W", "W", "W", "W", "W", "W", "N", "N", "N", "N", "N", "N", "W", "W", "W", "W", "W", "W", "N", "N", "N", "N", "N", "N", "W", "W", "W", "W", "W", "W", "N", "N", "N", "N", "N", "N", "W", "W", "W", "W", "W", "W"], "cartesian_positions_angstrom": [[-3.551, 6.809, -14.05], [1.131, 6.847, -14.114], [-0.274, 4.289, -14.035], [3.866, 4.175, -14.072], [-4.435, 4.22, -14.099], [-1.357, 1.601, -14.066], [-0.086, 8.53, -13.768], [0.809, 0.832, -13.714], [-2.326, 3.515, -13.715], [-1.595, 6.161, -13.702], [3.012, 6.064, -13.656], [1.764, 3.475, -13.582], [-1.174, 7.52, -12.422], [0.614, 2.337, -12.335], [3.223, 7.534, -12.283], [-0.052, 9.977, -12.3], [-2.482, 4.949, -12.199], [2.346, 4.826, -12.097], [4.304, 4.07, -11.964], [-1.234, 1.776, -11.93], [-4.465, 4.078, -11.882], [-1.686, 5.02, -10.326], [-4.723, 6.023, -10.246], [-1.539, 3.014, -10.2], [1.556, 8.404, -10.229], [1.654, 4.939, -10.201], [-1.654, 8.635, -10.03], [1.65, 3.023, -9.869], [4.771, 5.362, -9.799], [-0.022, 5.748, -9.457], [-0.033, 7.763, -9.362], [3.127, 7.759, -9.265], [-3.045, 5.884, -9.199], [3.046, 5.829, -9.104], [0.047, 0.727, -9.078], [-0.013, 2.664, -9.056], [-3.084, 7.829, -9.038], [-0.016, 5.238, -7.439], [-0.001, 8.384, -7.437], [-3.174, 5.195, -7.398], [-3.192, 3.24, -7.414], [0.039, 10.346, -7.332], [3.153, 5.202, -7.283], [-0.024, 3.302, -7.262], [3.213, 3.262, -7.226], [-1.586, 5.841, -6.457], [4.793, 5.837, -6.434], [-4.758, 5.834, -6.433], [1.55, 5.851, -6.434], [1.59, 7.797, -6.476], [-1.618, 2.604, -6.43], [1.588, 2.603, -6.409], [-1.559, 7.788, -6.412], [1.58, 5.199, -4.6], [1.592, 3.244, -4.576], [-1.589, 5.195, -4.615], [-1.605, 3.241, -4.591], [4.785, 5.196, -4.595], [-1.581, 8.436, -4.58], [-4.775, 5.191, -4.598], [1.594, 8.43, -4.618], [0.0, 2.599, -3.682], [0.0, 0.642, -3.682], [-3.188, 2.599, -3.682], [3.188, 5.836, -3.682], [3.188, 2.599, -3.682], [-3.188, 5.836, -3.682], [0.0, 7.792, -3.682], [0.0, 5.836, -3.682], [3.188, 5.196, -1.841], [3.188, 3.239, -1.841], [0.0, 5.196, -1.841], [0.0, 3.239, -1.841], [0.0, 0.002, -1.841], [0.0, 8.433, -1.841], [-3.188, 5.196, -1.841], [-3.188, 3.239, -1.841], [1.594, 2.599, -0.92], [-4.783, 5.836, -0.92], [-1.594, 2.599, -0.92], [4.783, 5.836, -0.92], [-1.594, 7.792, -0.92], [-1.594, 5.836, -0.92], [1.594, 7.792, -0.92], [1.594, 5.836, -0.92], [4.783, 5.196, 0.92], [-1.594, 8.433, 0.92], [1.594, 5.196, 0.92], [1.594, 3.239, 0.92], [-4.783, 5.196, 0.92], [1.594, 8.433, 0.92], [-1.594, 5.196, 0.92], [-1.594, 3.239, 0.92], [3.188, 2.599, 1.841], [-3.188, 5.836, 1.841], [0.0, 2.599, 1.841], [0.0, 0.642, 1.841], [0.0, 7.792, 1.841], [0.0, 5.836, 1.841], [-3.188, 2.599, 1.841], [3.188, 5.836, 1.841], [0.0, 0.002, 3.682], [0.0, 8.433, 3.682], [3.188, 5.196, 3.682], [3.188, 3.239, 3.682], [-3.188, 5.196, 3.682], [-3.188, 3.239, 3.682], [0.0, 5.196, 3.682], [0.0, 3.239, 3.682], [-1.597, 7.802, 4.597], [-1.587, 5.844, 4.576], [1.585, 2.604, 4.601], [-4.796, 5.843, 4.576], [1.592, 7.787, 4.585], [1.6, 5.834, 4.6], [-1.584, 2.592, 4.605], [4.79, 5.83, 4.635], [-4.828, 5.198, 6.392], [-1.568, 5.195, 6.391], [1.613, 5.19, 6.436], [1.55, 3.243, 6.442], [-1.606, 8.44, 6.445], [1.587, 8.431, 6.428], [4.812, 5.2, 6.496], [-1.57, 3.236, 6.463], [-3.206, 5.874, 7.182], [3.199, 7.75, 7.296], [0.016, 5.836, 7.328], [-0.018, 7.799, 7.334], [3.144, 2.639, 7.354], [3.202, 5.821, 7.39], [0.042, 0.633, 7.462], [0.006, 2.583, 7.452], [-3.246, 5.146, 8.901], [0.009, 5.127, 9.142], [3.078, 3.286, 9.169], [-3.223, 3.212, 9.132], [-0.034, 8.486, 9.196], [3.213, 5.204, 9.276], [-6.251, 5.256, 9.4], [-0.014, 3.2, 9.348], [-1.659, 5.805, 9.758], [1.552, 7.749, 9.888], [-1.683, 7.85, 10.044], [1.53, 5.861, 10.074], [4.837, 5.91, 10.203], [-4.446, 5.801, 10.253], [-1.686, 2.714, 10.261], [1.564, 2.59, 10.456], [-2.576, 5.573, 11.475], [-2.202, 3.792, 11.94], [1.797, 3.865, 12.012], [-0.776, 6.397, 12.069], [-0.533, 9.175, 12.089], [3.028, 6.49, 12.18], [0.305, 1.515, 12.139], [1.267, 5.734, 12.154], [5.071, 5.753, 12.288], [-2.182, 7.996, 12.543], [4.003, 4.552, 13.832], [-0.238, 4.389, 13.983], [0.956, 7.139, 13.913], [-4.529, 4.598, 13.933], [-3.727, 7.237, 13.835], [-1.456, 1.935, 13.986], [0.804, 1.239, 14.051], [-2.274, 3.816, 13.996], [1.77, 3.814, 14.061], [-1.002, 6.328, 14.077], [-0.073, 9.005, 14.061], [2.968, 6.424, 14.196], [6.166, 5.257, 15.64], [-1.173, 7.877, 15.607], [3.041, 7.934, 15.688], [-2.2, 5.302, 15.533], [1.832, 5.252, 15.739], [0.829, 2.61, 15.716], [0.889, 7.139, 15.996], [-0.208, 4.462, 16.015], [4.065, 4.475, 15.92], [-1.297, 1.904, 16.011], [-3.298, 7.147, 15.866], [-4.444, 4.552, 16.011], [0.832, 8.638, 17.516], [-0.168, 5.988, 17.498], [3.985, 5.964, 17.508], [-1.284, 3.375, 17.58], [3.069, 3.348, 17.487], [-4.127, 6.052, 17.416], [1.989, 5.205, 17.83], [0.878, 2.498, 17.859], [-1.212, 7.834, 17.804], [5.995, 5.25, 17.823], [-2.259, 5.266, 17.801], [3.023, 7.874, 17.822], [1.986, 6.728, 19.322], [0.926, 4.045, 19.342], [-1.364, 9.299, 19.405], [-0.354, 1.501, 19.413], [-2.08, 6.677, 19.293], [-3.414, 4.183, 19.328], [3.026, 3.249, 19.671], [-4.689, 5.943, 19.636], [-0.056, 5.938, 19.63], [0.887, 8.584, 19.638], [-1.289, 3.382, 19.742], [4.012, 5.991, 19.697]]}}], "notes_on_the_results": {"why_null": "Values of interface_energy_J_per_m2 and interface_energy_with_no_reservoir_J_per_m2 that aren't known to be sound are left out.", "notes": ["in cell 1 the relaxation counts as settled only because its last two steps gained under 0.03 eV, so its energy could fall further", "the barrier is that of the arrangements found, and another search could give a different one", "the search could add or remove atoms at the chemical potentials given, as if from a reservoir"]}, "run_times": ["structure search with the learned potential PET-MAD, 6 runs (99 to 208 atoms): 632 to 992 s each on 16 vCPUs (AMD EPYC, Intel Xeon).", "r²SCAN relaxation in our DFT code, 4 runs (99 to 207 atoms): 151 to 774 s each on 16 vCPUs (AMD EPYC, Intel Xeon).", "r²SCAN single point in our DFT code, 3 runs (99 to 207 atoms): 97 to 235 s each on 16 vCPUs (AMD EPYC, Intel Xeon).", "r²SCAN relaxation of a contact's cell in our DFT code, 2 runs (114 atoms): 342 to 577 s each on 16 vCPUs (AMD EPYC).", "r²SCAN single point of a contact's cell in our DFT code (114 atoms): 111 s on 16 vCPUs (Intel Xeon).", "r²SCAN single point of the bulk semiconductor in our DFT code (4 atoms): 3 s on 16 vCPUs (AMD EPYC).", "r²SCAN single points of the bulk references in our DFT code, 3 runs (1 to 4 atoms): 4 to 9 s each on 8 vCPUs (AMD EPYC, Intel Xeon).", "r²SCAN single points of the bulk references in our DFT code, 2 runs (2 to 4 atoms): 5 to 7 s each on 16 vCPUs (AMD EPYC)."]}